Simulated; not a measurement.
{"formula": "MoO(HSO4)(SO4)", "space_group": "P2_1/c", "property": "Bader charges", "method": {"name": "r²SCAN+U+rVV10 (U = 2.7 eV on Mo), with Bader's analysis of the density", "program": "our DFT code", "known_error": "In our tests on over 100 crystals, our DFT code's and VASP's mean charges of an element differed by 0.01 e in the median, and by about 0.3 e at most, in perchlorates, where our DFT code's match a calculation with all the electrons."}, "notes": ["Sites are numbered by element in the order of the structure's list, and are given only where an element's atoms differ by 0.05 e or more.", "A Bader charge is not an oxidation state: in a salt it's usually smaller, and in an alloy it also counts how the atoms share the space.", "Our own script averages the atoms' charges, and gives any maximum of the density on a bond between two like atoms of a non-metal or metalloid to those atoms.", "The remaining notes are on the crystal's structure and ground state.", "r²SCAN+U+rVV10 can choose the wrong magnetic order, or give one to a crystal that really has none.", "A U can give moments to a compound with one d electron that really has none, as it does the metal SrVO₃, and VO₂, whose ions really pair."], "caution": "The crystal's structure or ground state is in some doubt; see the notes after the results.", "values": {"mean_charges_e": {"Mo": 2.67, "H": 0.69, "S": 4.09, "O": -1.28}, "charges_of_unlike_sites_e": {"O1": -1.35, "O2": -0.67, "O3": -1.36, "O4": -1.37, "O5": -1.35, "O6": -1.34, "O7": -1.34, "O8": -1.35, "O9": -1.41}, "mean_basin_volumes_Å3": {"Mo": 10.0, "H": 1.2, "S": 3.4, "O": 15.1}}, "structure": {"cell": {"a": 8.194, "b": 8.581, "c": 8.781, "beta": 91.48}, "sites": [["Mo", "4e", 0.253, 0.0113, 0.1735], ["H", "4e", 0.2502, 0.5114, 0.1564], ["S", "4e", 0.1688, 0.6848, 0.9925], ["S", "4e", 0.3601, 0.1721, 0.8528], ["O", "4e", 0.0092, 0.6645, 0.0487], ["O", "4e", 0.0719, 0.0906, 0.1493], ["O", "4e", 0.1831, 0.6527, 0.8267], ["O", "4e", 0.2154, 0.0996, 0.7859], ["O", "4e", 0.2353, 0.6533, 0.5068], ["O", "4e", 0.2957, 0.5818, 0.0736], ["O", "4e", 0.3497, 0.1538, 0.3387], ["O", "4e", 0.3751, 0.1458, 0.0224], ["O", "4e", 0.4899, 0.6158, 0.7155]], "relaxed_in": "r²SCAN+U+rVV10 (U = 2.7 eV on Mo)", "starting_structure": "a calculated one from the Open Quantum Materials Database"}, "ground_state": {"method": "r²SCAN+U+rVV10", "program": "our DFT code", "energy_above_hull_meV_per_atom": 0, "magnetic_order": "antiferromagnetic", "kind_of_order_is_decided_in_this_method": false}, "notes_on_the_results": {"notes": ["The remaining notes are on the crystal's structure and ground state.", "The magnetic order is undecided, since the lowest states are too close to rank with confidence.", "The gap depends on the order: in r²SCAN+U+rVV10 and on the same k-points, another state, with a net moment of 0.5 μB per formula unit, has a gap that is 0.25 eV narrower.", "The gap in r²SCAN+U+rVV10 may be too narrow, but a U on Mo or W can also open a gap in a crystal that is really a metal."]}, "run_times": {"this_property": ["Our DFT code, r²SCAN+U+rVV10 single point with Bader charges (52 atoms, 72 k-points, spin-polarised): 3.1 min on 16 vCPUs (AMD EPYC)."]}}